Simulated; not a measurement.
{"formula": "ScSbSe3", "space_group": "R3m", "property": "Seebeck coefficient against doping and temperature", "of": {"carriers": "holes"}, "method": {"name": "Boltzmann equation at a constant relaxation time, on r²SCAN's bands with spin–orbit coupling and without rVV10", "program": "The DFT code and BoltzTraP2 26.3.1", "known_error": "In our tests on 18 doped crystals with gaps under 1 eV in r²SCAN, it missed 76 measured coefficients by 24 μV/K in the median, and nine in ten by under 100. Our checks add no k-points between the lines that a note describes, so a value can occasionally be off by several times what they show, above all where many bands cross near an edge, as in a supercell."}, "notes": ["Each mass is that of one parabolic band with as many holes and the same conductivity or Seebeck coefficient. Those are of the holes alone, and count the undoped crystal's own among them.", "The values without an axis are for grains of all orientations side by side.", "While one sign of carrier conducts, the coefficient depends on how the relaxation time changes with energy, and not on its length. The second set of values has scattering in proportion to the density of states, which in doped crystals missed measurements by more, nearly always falling short, and sometimes had the wrong sign.", "The highest power factor is sought among the dopings of 10¹⁷ to 10²¹ per cm³ that give the coefficient the carriers' own sign, and leave the Fermi level within 0.5 eV of the gap.", "Doping only moves the Fermi level in the static crystal's bands, which is crude at 10²¹ per cm³. Phonon drag and polarons are left out, and whether the crystal can be so doped or so heated isn't calculated.", "The remaining notes are on the crystal's structure and ground state.", "Without spin–orbit coupling, a narrow gap in r²SCAN+rVV10 of a compound of Sb, Te, Hg or Tl can be too wide as well as too narrow.", "With spin–orbit coupling a gap in r²SCAN+rVV10 is usually too narrow, so it needn't be nearer the real one than the gap without."], "caution": "Some of these results are doubtful; see the notes after them.", "values": {"net_doping_per_cm3": [1e+18, 1e+19, 1e+20, 1e+21], "seebeck_coefficient_microvolt_per_K": {"300 K": [444, 251, 100, 22], "600 K": [544, 348, 168, 42], "900 K": [454, 400, 213, 59]}, "seebeck_coefficient_with_scattering_by_density_of_states_microvolt_per_K": {"300 K": [399, 202, 64, 1], "600 K": [485, 290, 118, 17], "900 K": [433, 342, 159, 30]}, "seebeck_coefficient_by_axis_microvolt_per_K": {"a": {"300 K": [453, 260, 110, 30], "600 K": [559, 364, 182, 53], "900 K": [422, 417, 230, 71]}, "c": {"300 K": [435, 241, 87, -3], "600 K": [524, 328, 146, 2], "900 K": [510, 373, 183, 14]}}, "conductivity_over_relaxation_time_1e18_per_ohm_m_s": {"300 K": [0.053, 0.52, 5.0, 40], "600 K": [0.05, 0.5, 4.9, 39], "900 K": [0.064, 0.48, 4.7, 37]}, "conductivity_over_relaxation_time_by_axis_1e18_per_ohm_m_s": {"a": {"300 K": [0.041, 0.41, 4.3, 47], "600 K": [0.043, 0.43, 4.5, 46], "900 K": [0.061, 0.45, 4.5, 44]}, "c": {"300 K": [0.077, 0.75, 6.4, 28], "600 K": [0.065, 0.64, 5.8, 26], "900 K": [0.069, 0.55, 5.1, 23]}}, "undoped_seebeck_coefficient_microvolt_per_K": {"600 K": 158, "900 K": 134}, "undoped_seebeck_coefficient_with_scattering_by_density_of_states_microvolt_per_K": {"600 K": 193, "900 K": 206}, "undoped_seebeck_coefficient_by_axis_microvolt_per_K": {"a": {"600 K": null, "900 K": 27}, "c": {"600 K": 558, "900 K": 400}}, "undoped_conductivity_over_relaxation_time_1e18_per_ohm_m_s": {"600 K": 0.0014, "900 K": 0.039}, "undoped_conductivity_over_relaxation_time_by_axis_1e18_per_ohm_m_s": {"a": {"600 K": 0.0015, "900 K": 0.041}, "c": {"600 K": 0.0013, "900 K": 0.033}}, "undoped_carriers_of_each_sign_per_cm3": {"600 K": 1.6e+16, "900 K": 4.9e+17}, "fermi_level_below_the_valence_band_top_eV": {"300 K": [-0.07, -0.01, 0.1, 0.42], "600 K": [-0.2, -0.08, 0.07, 0.41], "900 K": [-0.34, -0.17, 0.03, 0.4]}, "conductivity_mass_in_electron_masses": {"300 K": [0.54, 0.54, 0.56, 0.7], "600 K": [0.56, 0.56, 0.57, 0.73], "900 K": [0.58, 0.59, 0.6, 0.76]}, "seebeck_mass_in_electron_masses": {"300 K": [0.68, 0.69, 0.78, 0.74], "600 K": [0.74, 0.75, 0.77, 0.7], "900 K": [0.76, 0.76, 0.77, 0.67]}, "highest_power_factor_over_relaxation_time_1e10_W_per_m_K2_s": {"300 K": 5.0, "600 K": 14, "900 K": 24}, "doping_at_that_power_factor_per_cm3": {"300 K": 9e+19, "600 K": 2e+20, "900 K": 2e+20}, "seebeck_coefficient_at_that_power_factor_microvolt_per_K": {"300 K": 108, "600 K": 132, "900 K": 150}, "gap_of_these_bands_eV": 0.83}, "structure": {"cell": {"a": 3.935, "c": 28.501}, "sites": [["Sc", "3a", 0, 0, 0], ["Sb", "3a", 0, 0, 0.2031], ["Se", "3a", 0, 0, 0.38], ["Se", "3a", 0, 0, 0.6077], ["Se", "3a", 0, 0, 0.8157]], "relaxed_in": "r²SCAN+rVV10", "starting_structure": "a calculated one, made by putting other elements into a structure from the Materials Project or the Crystallography Open Database and relaxing it with the learned potential PET-OMat"}, "ground_state": {"method": "r²SCAN+rVV10", "program": "dft", "energy_above_hull_meV_per_atom": 41, "magnetic_order": "none"}, "notes_on_the_results": {"notes": ["The undoped crystal's own electrons and holes change the coefficient by 10 μV/K or more up to 10¹⁸ per cm³ at 900 K, and the second set's often at heavier doping and lower temperature too. Those values hang on the gap, and on giving electrons and holes the same relaxation time. r²SCAN usually makes a gap too narrow. HSE06 gives these bands a gap of 0.98 eV.", "The bands have a gap of 0.83 eV, against a gap of 1.11 eV without spin–orbit coupling.", "Within 0.3 eV of their top, the valence bands have maxima at a point near k = (0.05, 0, 1.46) (one valley, in one spin–orbit branch). Here k is in the reciprocal axes of the conventional cell. Valleys with a barrier of under 15 meV between them count as one. Where the coupling parts the spins, a valley that is named for a point may lie beside it. Where two bands cross, the interpolation can make the crossing look like a valley.", "The sums count the calculated bands' states within 1.2 eV of the band edges, with BoltzTraP2's limit on the Fermi function's argument (fd._FD_XMAX) set to 60. For the second set, our script finds the mean squared velocity at each energy in bins of 0.005 meV, on up to eight randomly shifted k-meshes.", "BoltzTraP2 interpolated the bands from 1,038 k-points that symmetry leaves distinct, and misses further points near the edges by about 1 meV. The crystal's lattice planes lie up to 9.5 Å apart, so each k-point near a band edge was put on a line of 16 across the zone, at right angles to those planes. As a check, the sums were repeated with lines of half as many, and with a Fourier series that is smoother from one line to the next, each time with other random shifts. That changes the given tables of Seebeck coefficients and conductivities by 4% or less, with a coefficient's size taken as at least 86 μV/K and at most 500. Any that it changes by over 5%, or doesn't give, is null, as is an axis's coefficient wherever its conductivity is. So is any mass or power factor that rests on one, or itself changes by over 10%, or whose best doping isn't settled.", "The undoped values hang on the gap, and the coefficient above all on the assumption that electrons and holes have the same relaxation time. At 600 K they hold only for a perfect crystal, since a real one's defects can outnumber so few carriers. At 300 K so few carriers cross the gap that they aren't given.", "The remaining notes are on the crystal's structure and ground state.", "Another structure of this formula, one from Alexandria in space group P2_1/m, lies 14 meV per atom below the crystal."]}, "run_times": {"this_property": ["r²SCAN single point, 2 runs (5 atoms): 6 s (100 k-points) and 7 s (392 k-points) on 4 vCPUs (AMD EPYC).", "r²SCAN single point with band energies, 4 runs (5 atoms, 100 k-points): from 7 s (bands at 60 k-points) to 9 s (bands at 19 k-points) on 4 vCPUs (AMD EPYC), summing to 31 s.", "r²SCAN+SOC single point with band energies, 3 runs (5 atoms, 100 k-points): from 10 s (bands at 48 k-points) to 14 s (bands at 111 k-points) on 16 vCPUs (AMD EPYC), summing to 35 s.", "r²SCAN+SOC single point with band energies (5 atoms, 100 k-points, bands at 8 k-points): 10 s on 4 vCPUs (AMD EPYC).", "r²SCAN+SOC single point with band energies, 4 runs (5 atoms, 100 k-points): from 49 s to 4.0 min (both of those: bands at 211 k-points) on 4 vCPUs (Intel Xeon), summing to 11 min.", "BoltzTraP2, band interpolation and Boltzmann transport, 3 runs (5 atoms, 16 bands): from 67 s to 1.8 min (both of those: 1,038 irreducible k-points) on 4 vCPUs (AMD EPYC), summing to 4.4 min.", "BoltzTraP2, band interpolation and search for valleys (5 atoms, 16 bands, 202 irreducible k-points): 15 s on 4 vCPUs (AMD EPYC).", "Together these used 77 vCPU-minutes."]}}